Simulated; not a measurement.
{"formula": "MoPt2Ge3", "space_group": "Pmc2_1", "property": "optical response and colour of a metal", "method": {"name": "r²SCAN", "program": "dft", "known_error": "In our tests on 21 metals, its reflectance near 633 nm missed the measured one by 4 percentage points in the median, but by 19 to 28 in copper, TiN and AuAl₂, and in an earlier test by 38 in VN."}, "notes": ["The spectrum is that of independent particles, without local fields or spin–orbit coupling. The free electrons' damping isn't calculated, but taken as 0.1 eV. The transitions between bands are smeared by 0.1 eV, and their lifetimes, which would smooth peaks and dips, are left out.", "A reflectance is a flat surface's at normal incidence, and the colour is that of its mirror reflection in daylight. They and ε are means over polarisations. The film is free-standing and has that mean ε, and the sunlight is AM1.5G. The sphere is far smaller than the wavelength, and a value for a range is a mean over photon energy.", "The lowest plasmon is taken as the first energy at which ε₁ rises through zero with an ε₂ under 2, or under 5 if that zero is sharp. The strongest peak of energy loss can lie far higher. Over 8 eV ε₁ often grazes zero, so the plasmon can be many eV wide, and another zero could have counted. Its energy hasn't been tested against measurement."], "values": {"unscreened_plasma_energy_of_free_electrons_eV": 3.4, "least_unscreened_plasma_energy_over_polarisations_eV": 2.47, "polarisation_of_plasmon_and_onset": "along a", "lowest_plasmon_eV": 19.88, "interband_onset_eV": null, "reflectance_percent": {"450 nm": 47, "550 nm": 47, "633 nm": 49, "650 nm": 49}, "permittivity_at_633_nm": {"ε1": 12, "ε2": 21}, "interband_ε2": {"0.5 eV": 19, "0.75 eV": 13, "1 eV": 13, "1.25 eV": 17, "1.5 eV": 21, "2 eV": 20, "3 eV": 19, "5 eV": 14}, "colour_CIELAB": {"L*": 75, "a*": 1, "b*": 1, "C*": 1}, "sunlight_absorbed_by_an_opaque_piece_percent": 51, "daylight_through_a_10_nm_film_percent": 22, "width_of_hyperbolic_range_eV": 0.0, "absorption_of_a_small_sphere_in_water_um2_per_um3": {"400 to 700 nm": 9.1, "700 to 1350 nm": 3.6}, "mean_interband_ε2_from_800_to_2500_nm": 16}, "structure": {"cell": {"a": 3.615, "b": 9.397, "c": 5.628}, "sites": [["Mo", "2a", 0, 0.1048, 0], ["Pt", "2a", 0, 0.2104, 0.4963], ["Pt", "2b", 0.5, 0.4651, 0.5008], ["Ge", "2a", 0, 0.3787, 0.8317], ["Ge", "2b", 0.5, 0.0632, 0.6765], ["Ge", "2b", 0.5, 0.2761, 0.1872]], "relaxed_in": "r²SCAN", "starting_structure": "a calculated one from the Alexandria database"}, "ground_state": {"method": "r²SCAN", "program": "dft", "energy_above_hull_meV_per_atom": 0, "magnetic_order": "none"}, "notes_on_the_results": {"notes": ["The free electrons' plasma energy is 3.40 eV (4.0 along a, 2.5 along b and 3.6 along c). The plasmon is given for light polarised along a, where the crystal conducts best. That polarisation's ε₁ first rises through zero at 0.83 eV, but with an ε₂ of 15 that is too damped to count as a plasmon. The lowest zero that is sharp, or has little loss, is the plasmon at 19.88 eV.", "Up to 8 eV, the mean ε₂ of the transitions between bands has a local peak of 21 at 1.6 eV. For light polarised along a, the ε₂ of the transitions between bands is already over 1 at 0.3 eV, the lowest energy that is looked at, so no onset is given. A clear window, in which it stays under 1 just above the plasmon, is looked for only where the plasmon lies under 5 eV.", "At 633 nm, depending on the polarisation, it reflects 50% along a, 53% along b and 45% along c, a contrast of 8 points.", "The absorption of a small sphere of it in water has no strong, clear peak between 0.5 and 5 eV, but rises to 38 μm² per μm³ by 5 eV. The sphere's plasmon needs ε₁ near −3.5 and a small ε₂.", "From 4.30 eV to 4.95 eV, ε₁ is negative for one polarisation and positive for another, and that is the widest of several such stretches. But to count as hyperbolic it has to be larger in size than ε₂ in both, and no such range is 0.05 eV wide. Within that stretch it comes nearest at 4.47 eV, where ε is −0.60 + 17i along a, −1.3 + 14i along b and 1.6 + 17i along c."]}, "run_times": {"this_property": ["r²SCAN single point with independent-particle optics (12 atoms, 288 k-points, 72-point k-mesh for the optics, 181 bands, k·p interpolation between the k-points): 2.2 min on 4 vCPUs (AMD EPYC)."]}}